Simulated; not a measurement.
{"film": "amorphous In–Ga–Zn oxide (In:Ga:Zn = 2:3:1)", "defect": "an oxygen vacancy", "method": "Plane-wave PAW DFT in VASP 6.6.1, with the potentials In_d, Ga_d_GW, Zn, O and H, at 450 eV, in a periodic amorphous cell of about 72 metal atoms, made self-consistent at the one k-point (¼, ¼, ¼). Each run begins with a rough one in PBEsol, which in a charged cell gives a BRMIX warning, as it starts from neutral atoms. Every run is a single point at a structure that r²SCAN relaxed in our DFT code, in a cell that a learned potential had quenched. A defect's structure is a minimum from a search about one site. It needn't be the lowest there, nor its charge the stable one. The cell has one defect for about 100 O, and a uniform background cancels any charge. Its O are matched to the perfect film's by the least movement, which also names any vacant site, and a distance from the defect is from the nearest of that site and its H. r²SCAN and LAK are meta-GGAs, and HSE06 is a screened hybrid. A shift is a core electron's binding energy, as XPS sees it, less its element's mean in the perfect cell. An initial-state shift has no hole, and is that of the depth of r²SCAN's 1s level, for the metals too. A shift with the hole comes from the cost in total energy of taking an electron from one atom's O 1s, In 3d, Ga 2p or Zn 2p shell and out of the cell, while the valence electrons relax, without spin, and the atoms and the other core electrons are held. That cost less the 1s level's depth is set against its mean over eight O, or two atoms of that metal, drawn at random from the perfect cell, and the difference is added to the initial-state shift. A defect's cell is aligned with the perfect one on the levels of the half of the atoms that lie furthest from the defect. The atoms described are any hydroxyl's O, the nearest metal to any H on metal and, where electrons are trapped, the nearby metal or pair of metals whose spheres gain most s electrons in r²SCAN. Beside an H, those must also match the metals that hold the electrons in our DFT code. If that leaves no O or no metal, the most changed one is added, which is that within 4 Å whose 1s level the defect moves most, up or down. In, Ga and Zn count as bonded to O within 2.65, 2.35 and 2.5 Å, and to H within 2.45, 2.2 and 2.25, and H to O within 1.3.", "film's_making": "The film is modelled by 8 cubic, periodic and stoichiometric cells of 174 atoms, with no surface and no hydrogen of their own. A learned potential cooled each from a melt, at 10 K/ps from 1,900 to 700 K, at no pressure. r²SCAN relaxed the cells to zero pressure, though a cube keeps a shear stress of about 1 GPa, and aged them: it put a vacancy (neutral, and +2) or a proton at each O, or a hydride beside each metal atom, relaxed, undid that and relaxed again, and kept any form that was over 0.04 eV lower with no O–O or metal–metal bond. A wider search can still find lower ones. A sputtered or ALD film isn't made so, and its structure may differ.", "known_errors": "An initial-state shift can have the wrong sign beside a defect: in our first 450 or so defects, r²SCAN's hole added 0.4 to 1.0 eV at a hydroxyl, and took 0.3 to 1.0 eV from a metal with trapped electrons, 0.2 ± 0.1 from a hydride's metal and 0.1 ± 0.2 from an O beside a vacancy. Beside a charged defect that was alone, with no free carriers, the shifts would be roughly 0.2 eV higher for each positive charge and lower for each negative one, which can be 100% of them, and that isn't added. The few drawn atoms leave the zero of the shifts with a hole unsure by about 0.04 eV, or 8% of a shift of 0.5 eV. In five defects' cells, a cutoff of 600 eV or four k-points moved r²SCAN's shifts by at most 0.01 eV, or 2% of their mean size. Between gases, such shifts were within about 5% of those of PySCF with all electrons, though each metal had only two or three gases. No larger cell was tried, and no second code has repeated a film.", "lab_check": "Against hydroxyls' measured O 1s shifts in eight crystalline hydroxides and oxyhydroxides, r²SCAN's were 14% (0.16 eV) off on average, mostly too small, which passes our bar of 25%. LAK's and HSE06's were 12% off. In amorphous InGaZnO₄, ZnGa₂O₄ and ZnAl₂O₄, seven separations of O 1s from a metal's line, less the same in that metal's own oxide, were 92% (0.23 eV) off in r²SCAN, which misses that bar, though the sources themselves scatter by 0.1 to 0.3 eV. The shifts of metal–metal bonds in GaSe and InSe had the right sign and were 33% too small, but are too few for a test. No shift at a vacancy or a hydride was checked.", "series": "XPS shifts: oxygen vacancies in amorphous In–Ga–Zn oxide (In:Ga:Zn = 2:3:1)", "cell": {"name": "cell 6, site 147", "atoms_with_no_defect": "In24 Ga36 Zn12 O102", "side_Å": 13.13, "film's_density_g/cm³": 5.81}, "charge": "0", "metals_about_the_vacant_site_in_the_perfect_film": "InGa2", "atoms_within_4_Å_of_the_defect_or_described_below,_by_their_numbers_in_this_cell,_xyz_in_Å": "the vacant site: 0.00 0.00 0.00; Ga 29: 0.85 1.22 -0.08; In 2: 0.49 -1.37 -1.19; Ga 44: 0.63 -0.89 2.14; O 150: 1.01 -2.12 0.83; O 109: 1.48 0.77 1.93; O 172: 0.10 2.86 0.25; O 153: -2.48 1.20 1.15; O 93: -1.43 -2.60 -0.89; O 84: -0.97 -0.62 2.92; O 133: 2.60 -0.88 -1.62; O 104: -0.37 -0.82 -3.10; O 110: 2.70 1.81 -0.38; Ga 28: -1.17 0.79 -2.96; O 155: -0.12 2.20 -2.43; O 78: -2.80 0.16 -2.11; Ga 36: -2.91 -1.70 -1.58; Zn 68: -0.92 3.60 -1.25; Ga 32: -2.39 0.87 2.99; Ga 56: -3.88 -0.08 0.91", "atoms": [{"line": "O 1s of atom 150", "is": "the most changed O within 4 Å", "neighbours_(and_how_many_O_each_metal_has)": "Ga at 1.84 Å (4 O), Ga at 1.91 Å (5 O), In at 2.22 Å (5 O)", "from_the_defect_Å": 2.49, "in_the_perfect_film": "Ga at 1.88 Å (5 O), Ga at 1.89 Å (5 O), In at 2.21 Å (6 O)", "moved_from_there_Å": 0.22, "initial-state_shift_in_r²SCAN_eV": -0.14, "of_which_the_change_from_the_perfect_film_eV": 0.35, "shift_with_the_hole_eV": {"r²SCAN": -0.23, "LAK": -0.25, "HSE06": -0.27}}, {"line": "Ga 2p of atom 29", "is": "a metal with a share of the trapped electrons", "neighbours": "O at 1.84, 1.96 and 2.15 Å; nearest metal In at 2.84 Å", "from_the_defect_Å": 1.49, "in_the_perfect_film": "O at 1.80, 1.81, 1.85 and 2.02 Å; nearest metal Ga at 2.89 Å", "moved_from_there_Å": 0.39, "s_electrons_gained_in_r²SCAN": 0.14, "initial-state_shift_in_r²SCAN_eV": -0.01, "of_which_the_change_from_the_perfect_film_eV": 0.06, "shift_with_the_hole_eV": {"r²SCAN": -0.59, "LAK": -0.59, "HSE06": -0.65}}, {"line": "In 3d of atom 2", "is": "a metal with a share of the trapped electrons", "neighbours": "O at 2.17, 2.21, 2.22, 2.23 and 2.30 Å; nearest metal Ga at 2.84 Å", "from_the_defect_Å": 1.88, "in_the_perfect_film": "O at 2.11, 2.14, 2.15, 2.19, 2.21 and 2.24 Å; nearest metal Ga at 3.13 Å", "moved_from_there_Å": 0.26, "s_electrons_gained_in_r²SCAN": 0.05, "initial-state_shift_in_r²SCAN_eV": -0.05, "of_which_the_change_from_the_perfect_film_eV": 0.47, "shift_with_the_hole_eV": {"r²SCAN": -0.43, "LAK": -0.45, "HSE06": -0.49}}], "other_atoms_within_4_Å": {"columns": "the atom (and its neighbours), its distance from the defect in Å, its initial-state shift in r²SCAN, and the change in that from the perfect film, in eV", "rows": ["Ga 44 (4 O, was 5 O) 2.41 0.03 0.18", "O 109 (InGa2Zn) 2.55 0.71 0.08", "O 172 (Ga2Zn) 2.87 -0.33 -0.10", "O 153 (InGa2) 2.99 -0.52 0.04", "O 93 (InGa2) 3.10 -0.01 -0.03", "O 84 (InGa3) 3.13 0.11 0.22", "O 133 (InGa2) 3.19 -0.48 -0.03", "O 104 (In2Ga) 3.22 -0.33 -0.04", "O 110 (InGa2) 3.27 0.24 -0.12", "Ga 28 (4 O) 3.28 0.08 -0.04", "O 155 (InGaZn) 3.28 0.09 -0.10", "O 78 (Ga3) 3.51 0.51 -0.04", "Ga 36 (4 O) 3.73 0.31 -0.05", "Zn 68 (5 O) 3.92 -0.23 -0.06", "Ga 32 (5 O) 3.92 -0.34 0.06", "Ga 56 (4 O) 3.98 -0.36 -0.04"]}, "initial-state_shifts_in_r²SCAN_of_the_cell's_101_O": {"mean_change_from_the_perfect_film_of_the_11_within_4_Å_eV": 0.02, "greatest_eV": {"here": 1.02, "at_the_same_sites_in_the_perfect_film": 1.09}, "number_over_+0.8_eV": {"here": 1, "at_the_same_sites_in_the_perfect_film": 1}}, "mean_seconds_for_one_hole_on_16_vCPUs,_with_the_last_two_starting_from_r²SCAN's_orbitals": {"the start in PBEsol": 300, "r²SCAN": 468, "LAK": 545, "HSE06": 3013}, "run_times": ["r²SCAN ground state, with core levels and field gradients, in VASP, 2 runs (173 to 174 atoms): 623 to 638 s each on 16 vCPUs (Intel Xeon).", "single points with a core hole in r²SCAN, then LAK, then HSE06, in VASP, 3 runs (173 atoms): 3,906 to 4,778 s each on 16 vCPUs (AMD EPYC).", "LAK ground state, with core levels and field gradients, in VASP (173 atoms): 1,076 s on 16 vCPUs (AMD EPYC).", "HSE06 ground state, with core levels and field gradients, in VASP (173 atoms): 2,566 s on 16 vCPUs (AMD EPYC)."]}